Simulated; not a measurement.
{"formula": "HfTiCo2Bi2", "space_group": "Pm", "property": "electric field gradients and quadrupole couplings", "method": {"name": "r²SCAN", "program": "dft", "known_error": "In our tests on 74 crystals, 83 quadrupole couplings of various elements lay typically 10% from the measured ones, and within 25% four times in five, though small ones can be far off."}, "notes": ["The gradients are for atoms at rest. Vzz is the tensor's principal value of largest size. A coupling is the size of eQVzz/h, for the isotope's tabulated quadrupole moment Q (Stone, IAEA, INDC(NDS)-0833, 2021, and for Bi arXiv:2503.19488). A site's number counts its element's sites in the structure's order. The gradients are calculated with harder PAW data than usual, which can change the gradients at elements other than Bi by about a tenth.", "Spin–orbit coupling is left out, which can move the gradients at and beside Hf and Bi. In our tests it moved some heavy elements' by next to nothing, and Bi's in Bi₂Se₃ by over half.", "The remaining notes are on the crystal's structure and ground state.", "r²SCAN puts the magnetic metals Cr, Fe and Co too low in energy beside many of their compounds, so one that has been made can seem unstable, most of all where that element is among its competing phases."], "caution": "Some of these results are doubtful; see the notes after them.", "values": {"sites": {"Hf1": {"Vzz_1e21_V_per_m2": 0.97, "asymmetry": 0.31, "isotope": "177Hf", "quadrupole_coupling_size_MHz": 79.0, "highest_NQR_line_MHz": 16.8}, "Hf2": {"Vzz_1e21_V_per_m2": -1.34, "asymmetry": 0.59, "isotope": "177Hf", "quadrupole_coupling_size_MHz": 109, "highest_NQR_line_MHz": 22.5}, "Hf3": {"Vzz_1e21_V_per_m2": -1.17, "asymmetry": 0.12, "isotope": "177Hf", "quadrupole_coupling_size_MHz": 95.3, "highest_NQR_line_MHz": 20.4}, "Hf4": {"Vzz_1e21_V_per_m2": 0.85, "asymmetry": 0.85, "isotope": "177Hf", "quadrupole_coupling_size_MHz": 69.1, "highest_NQR_line_MHz": 13.7}, "Ti1": {"Vzz_1e21_V_per_m2": -0.197, "asymmetry": 0.24, "isotope": "49Ti", "quadrupole_coupling_size_MHz": 1.17, "highest_NQR_line_MHz": 0.25}, "Ti2": {"Vzz_1e21_V_per_m2": 0.157, "asymmetry": 0.36, "isotope": "49Ti", "quadrupole_coupling_size_MHz": 0.938, "highest_NQR_line_MHz": 0.198}, "Ti3": {"Vzz_1e21_V_per_m2": 0.26, "asymmetry": 0.84, "isotope": "49Ti", "quadrupole_coupling_size_MHz": 1.55, "highest_NQR_line_MHz": 0.307}, "Ti4": {"Vzz_1e21_V_per_m2": -0.37, "asymmetry": 0.65, "isotope": "49Ti", "quadrupole_coupling_size_MHz": 2.2, "highest_NQR_line_MHz": 0.451}, "Co1": {"Vzz_1e21_V_per_m2": -0.197, "asymmetry": 0.01, "isotope": "59Co", "quadrupole_coupling_size_MHz": 2.0, "highest_NQR_line_MHz": 0.428}, "Co2": {"Vzz_1e21_V_per_m2": -1.63, "asymmetry": 0.13, "isotope": "59Co", "quadrupole_coupling_size_MHz": 16.5, "highest_NQR_line_MHz": 3.54}, "Co3": {"Vzz_1e21_V_per_m2": -1.83, "asymmetry": 0.76, "isotope": "59Co", "quadrupole_coupling_size_MHz": 18.6, "highest_NQR_line_MHz": 3.74}, "Co4": {"Vzz_1e21_V_per_m2": -1.59, "asymmetry": 0.1, "isotope": "59Co", "quadrupole_coupling_size_MHz": 16.1, "highest_NQR_line_MHz": 3.45}, "Co5": {"Vzz_1e21_V_per_m2": -1.85, "asymmetry": 0.99, "isotope": "59Co", "quadrupole_coupling_size_MHz": 18.8, "highest_NQR_line_MHz": 3.6}, "Co6": {"Vzz_1e21_V_per_m2": 1.72, "asymmetry": 0.0, "isotope": "59Co", "quadrupole_coupling_size_MHz": 17.5, "highest_NQR_line_MHz": 3.74}, "Co7": {"Vzz_1e21_V_per_m2": -1.92, "asymmetry": 0.92, "isotope": "59Co", "quadrupole_coupling_size_MHz": 19.5, "highest_NQR_line_MHz": 3.8}, "Co8": {"Vzz_1e21_V_per_m2": -1.58, "asymmetry": 0.04, "isotope": "59Co", "quadrupole_coupling_size_MHz": 16.0, "highest_NQR_line_MHz": 3.43}, "Bi1": {"Vzz_1e21_V_per_m2": -6.37, "asymmetry": 0.72, "Vzz_axis": "at 55° to its shortest bond (to Co)", "isotope": "209Bi", "quadrupole_coupling_size_MHz": 65.0, "highest_NQR_line_MHz": 10.4}, "Bi2": {"Vzz_1e21_V_per_m2": -5.28, "asymmetry": 0.31, "Vzz_axis": "at 23° to its shortest bond (to Co)", "isotope": "209Bi", "quadrupole_coupling_size_MHz": 53.9, "highest_NQR_line_MHz": 8.91}, "Bi3": {"Vzz_1e21_V_per_m2": 4.62, "asymmetry": 0.76, "Vzz_axis": "along b", "isotope": "209Bi", "quadrupole_coupling_size_MHz": 47.1, "highest_NQR_line_MHz": 7.47}, "Bi4": {"Vzz_1e21_V_per_m2": 5.05, "asymmetry": 0.49, "Vzz_axis": "towards a neighbouring Co", "isotope": "209Bi", "quadrupole_coupling_size_MHz": 51.5, "highest_NQR_line_MHz": 8.42}, "Bi5": {"Vzz_1e21_V_per_m2": 3.82, "asymmetry": 0.4, "Vzz_axis": "at 53° to its shortest bond (to Co)", "isotope": "209Bi", "quadrupole_coupling_size_MHz": 38.9, "highest_NQR_line_MHz": 6.4}, "Bi6": {"Vzz_1e21_V_per_m2": -4.87, "asymmetry": 0.63, "Vzz_axis": "towards a neighbouring Co", "isotope": "209Bi", "quadrupole_coupling_size_MHz": 49.7, "highest_NQR_line_MHz": 8.02}, "Bi7": {"Vzz_1e21_V_per_m2": 6.81, "asymmetry": 0.12, "Vzz_axis": "at 54° to its shortest bond (to Co)", "isotope": "209Bi", "quadrupole_coupling_size_MHz": 69.5, "highest_NQR_line_MHz": 11.6}, "Bi8": {"Vzz_1e21_V_per_m2": 6.34, "asymmetry": 0.0, "Vzz_axis": "towards a neighbouring Co", "isotope": "209Bi", "quadrupole_coupling_size_MHz": 64.7, "highest_NQR_line_MHz": 10.8}}}, "structure": {"cell": {"a": 8.587, "b": 4.296, "c": 12.88, "beta": 109.47}, "sites": [["Hf", "1a", 0, 0, 0], ["Hf", "1a", 0.2508, 0, 0.5005], ["Hf", "1a", 0.5007, 0, 0.0015], ["Hf", "1b", 0.1253, 0.5, 0.7504], ["Ti", "1a", 0.7486, 0, 0.4984], ["Ti", "1b", 0.3765, 0.5, 0.2514], ["Ti", "1b", 0.6236, 0.5, 0.7481], ["Ti", "1b", 0.8743, 0.5, 0.2499], ["Co", "1a", 0.187, 0, 0.8755], ["Co", "1a", 0.4401, 0, 0.3738], ["Co", "1a", 0.6873, 0, 0.8726], ["Co", "1a", 0.9341, 0, 0.3742], ["Co", "1b", 0.0631, 0.5, 0.1291], ["Co", "1b", 0.317, 0.5, 0.6257], ["Co", "1b", 0.566, 0.5, 0.1292], ["Co", "1b", 0.8082, 0.5, 0.6224], ["Bi", "1a", 0.1255, 0, 0.2514], ["Bi", "1a", 0.3794, 0, 0.7504], ["Bi", "1a", 0.6266, 0, 0.2524], ["Bi", "1a", 0.8686, 0, 0.7461], ["Bi", "1b", 0.252, 0.5, 0.0043], ["Bi", "1b", 0.5033, 0.5, 0.4983], ["Bi", "1b", 0.7501, 0.5, -0.0002], ["Bi", "1b", 0.9945, 0.5, 0.4977]], "relaxed_in": "r²SCAN", "starting_structure": "a calculated one from the Open Quantum Materials Database"}, "ground_state": {"method": "r²SCAN", "program": "dft", "energy_above_hull_meV_per_atom": 8, "magnetic_order": "none"}, "notes_on_the_results": {"notes": ["By Löwdin's projections, Bi1's p orbital along the axis of Vzz holds 1.25 electrons, and the two across it 1.26 each on average; Bi7's p orbital along the axis of Vzz holds 1.25 electrons, and the two across it 1.24 each on average; Bi8's p orbital along the axis of Vzz holds 1.24 electrons, and the two across it 1.25 each on average. These counts move charge from anions to cations, so they compare only between sites with like neighbours, and to about 0.03 electron. In our tests an imbalance of under 0.2 electron followed the gradient poorly.", "Where the asymmetry is near 1, Vzz's sign and axis say little.", "The remaining notes are on the crystal's structure and ground state.", "Spin–orbit coupling narrows the gap in r²SCAN little, if at all. In our tests on such compounds of Pb, Bi or Po, that gap was typically 20 to 30% narrower than HSE06's, which may itself be too wide."]}, "run_times": {"this_property": ["r²SCAN single point with electric field gradients (24 atoms, 100 k-points, 800 eV cutoff): 4.2 min on 16 vCPUs (AMD EPYC).", "r²SCAN single point (24 atoms, 100 k-points): 1.7 min on 16 vCPUs (AMD EPYC).", "Together these used 94 vCPU-minutes."]}}